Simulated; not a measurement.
{"formula": "PaH3F9", "space_group": "Cc", "property": "Bader charges", "method": {"name": "r²SCAN+rVV10, with Bader's analysis of the density", "program": "our DFT code", "known_error": "In our tests on over 100 crystals, our DFT code's and VASP's mean charges of an element differed by 0.01 e in the median, and by about 0.3 e at most, in perchlorates, where our DFT code's match a calculation with all the electrons."}, "notes": ["Sites are numbered by element in the order of the structure's list, and are given only where an element's atoms differ by 0.05 e or more.", "A Bader charge is not an oxidation state: in a salt it's usually smaller, and in an alloy it also counts how the atoms share the space.", "Our own script averages the atoms' charges, and gives any maximum of the density on a bond between two like atoms of a non-metal or metalloid to those atoms.", "The values leave out spin–orbit coupling.", "The remaining notes are on the crystal's structure and ground state.", "Few compounds of Pa have been made, so a missing competing phase is likelier than usual.", "Where the moments lie on non-metals, the gap in r²SCAN+rVV10 can be far narrower than a hybrid functional's.", "With spin–orbit coupling a gap in r²SCAN+rVV10 is usually too narrow, so it needn't be nearer the real one than the gap without.", "r²SCAN+rVV10 can choose the wrong magnetic order, or give one to a crystal that really has none."], "caution": "The crystal's structure or ground state is in some doubt; see the notes after the results.", "structure": {"cell": {"a": 12.86, "b": 8.001, "c": 8.52, "beta": 126.74}, "sites": [["Pa", "4a", 0, 0.0675, 0], ["H", "4a", 0.0281, 0.4025, 0.8411], ["H", "4a", 0.0886, 0.4077, 0.2674], ["H", "4a", 0.1873, 0.269, 0.6499], ["F", "4a", 0.0707, 0.2298, 0.2468], ["F", "4a", 0.0899, 0.4699, 0.7712], ["F", "4a", 0.1201, 0.1535, 0.6619], ["F", "4a", 0.1719, 0.1172, 0.048], ["F", "4a", 0.2361, 0.3577, 0.6316], ["F", "4a", 0.3156, 0.3587, 0.375], ["F", "4a", 0.4004, 0.2951, 0.8758], ["F", "4a", 0.4808, 0.147, 0.3895], ["F", "4a", 0.4436, 0.4541, 0.2011]], "relaxed_in": "r²SCAN+rVV10", "starting_structure": "a calculated one from the Alexandria database"}, "values": {"mean_charges_e": {"Pa": 3.32, "H": 0.76, "F": -0.62}, "charges_of_unlike_sites_e": {"F1": -0.7, "F2": -0.75, "F3": -0.68, "F4": -0.62, "F5": -0.5, "F6": -0.61, "F7": -0.28, "F8": -0.75, "F9": -0.7}, "mean_basin_volumes_Å3": {"Pa": 14.6, "H": 0.9, "F": 15.4}}, "ground_state": {"method": "r²SCAN+rVV10", "program": "our DFT code", "energy_above_hull_meV_per_atom": 88, "magnetic_order": "ferromagnetic", "kind_of_order_is_decided_in_this_method": false}, "notes_on_the_results": {"notes": ["The basins leave out 11% of the cell, where the density is under 0.001 electrons per bohr³.", "The remaining notes are on the crystal's structure and ground state.", "The crystal's relaxation moved far from the starting structure.", "The magnetic order is undecided, since the lowest states are too close to rank with confidence."]}, "run_times": {"this_property": ["Our DFT code, r²SCAN+rVV10 single point with Bader charges (26 atoms, 128 k-points, spin-polarised): 92 s on 16 vCPUs (Intel Xeon)."]}}